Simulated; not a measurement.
{"formula": "BaSrGa", "space_group": "C2/m", "property": "Bader charges", "method": {"name": "r²SCAN, with Bader's analysis of the density", "program": "our DFT code", "known_error": "In our tests on over 100 crystals, our DFT code's and VASP's mean charges of an element differed by 0.01 e in the median, and by about 0.3 e at most, in perchlorates, where our DFT code's match a calculation with all the electrons."}, "notes": ["A Bader charge is not an oxidation state: in a salt it's usually smaller, and in an alloy it also counts how the atoms share the space.", "Our own script averages the atoms' charges, and gives any maximum of the density on a bond between two like atoms of a non-metal or metalloid to those atoms.", "Electrons between the atoms, as in an electride, count as an atom's unless the density has a maximum there."], "caution": "The crystal's structure or ground state is in some doubt; see the notes after the results.", "values": {"mean_charges_e": {"Ba": 0.86, "Sr": 1.02, "Ga": -1.88}, "mean_basin_volumes_Å3": {"Ba": 39.0, "Sr": 31.1, "Ga": 51.2}}, "structure": {"cell": {"a": 15.346, "b": 4.06, "c": 8.074, "beta": 105.28}, "sites": [["Ba", "4i", 0.1214, 0, 0.062], ["Sr", "4i", 0.1284, 0, 0.5619], ["Ga", "4i", 0.4977, 0, 0.275]], "relaxed_in": "r²SCAN", "starting_structure": "a calculated one from the Alexandria database"}, "ground_state": {"method": "r²SCAN", "program": "our DFT code", "energy_above_hull_meV_per_atom": 37, "magnetic_order": "ferromagnetic", "kind_of_order_is_decided_in_this_method": false}, "notes_on_the_results": {"notes": ["The remaining notes are on the crystal's structure and ground state.", "The magnetic order is undecided, since no order with opposed spins was tried. DFT often gives a metal weak moments that the real one lacks, so this one's may not be real."]}, "run_times": {"this_property": ["Our DFT code, r²SCAN single point with Bader charges, 2 runs (6 atoms, 432 k-points, spin-polarised): 71 s to 3.8 min each on 16 vCPUs (AMD EPYC)."]}}